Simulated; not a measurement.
{"formula": "Mn3Rh5", "space_group": "Amm2", "property": "electric field gradients and quadrupole couplings", "method": {"name": "r²SCAN", "program": "dft", "known_error": "In our tests on 74 crystals, none a known magnet or with a U, 83 quadrupole couplings lay typically 10% from the measured ones, but small ones can be far off, and in four salts with nearly degenerate d orbitals Fe's Mössbauer splittings were mostly 1.6 to 3 times too large."}, "notes": ["The gradients are for atoms at rest. Vzz is the tensor's principal value of largest size. A coupling is the size of eQVzz/h, for the isotope's tabulated quadrupole moment Q (Stone, IAEA, INDC(NDS)-0833, 2021). A site's number counts its element's sites in the structure's order.", "The gradients are those of the magnetic state, whose order, uneven filling of the orbitals or slight distortion can give a site a gradient or an asymmetry that the structure's symmetry forbids. Where it makes a site's atoms differ, the largest is given. An NQR line leaves out the hyperfine field of that order, which would split it.", "The remaining notes are on the crystal's structure and ground state.", "r²SCAN can give a metal moments that are too large, or that the real one lacks, and can choose the wrong order.", "r²SCAN's large moments on Mn made several metals' volumes over 5% too large in our tests."], "caution": "Some of these results are doubtful; see the notes after them.", "values": {"sites": {"Mn1": {"Vzz_1e21_V_per_m2": 1.37, "asymmetry": 0.26, "Vzz_axis": "along b (towards a neighbouring Mn)", "isotope": "55Mn", "quadrupole_coupling_size_MHz": 11.0, "highest_NQR_line_MHz": 3.24}, "Mn2": {"Vzz_1e21_V_per_m2": 0.23, "asymmetry": 0.42, "Vzz_axis": "along b (towards a neighbouring Mn)", "isotope": "55Mn", "quadrupole_coupling_size_MHz": 1.87, "highest_NQR_line_MHz": 0.544}, "Mn3": {"Vzz_1e21_V_per_m2": 0.73, "asymmetry": 0.06, "Vzz_axis": "along a", "isotope": "55Mn", "quadrupole_coupling_size_MHz": 5.85, "highest_NQR_line_MHz": 1.75}, "Rh1": {"Vzz_1e21_V_per_m2": 2.13, "asymmetry": 0.12}, "Rh2": {"Vzz_1e21_V_per_m2": 2.4, "asymmetry": 0.52}, "Rh3": {"Vzz_1e21_V_per_m2": -1.56, "asymmetry": 0.49}}}, "structure": {"cell": {"a": 4.328, "b": 5.498, "c": 9.262}, "sites": [["Mn", "2a", 0, 0, 0.004], ["Mn", "2a", 0, 0, 0.5], ["Mn", "2b", 0.5, 0, 0.6792], ["Rh", "2b", 0.5, 0, 0.1762], ["Rh", "4d", 0, 0.2495, 0.7523], ["Rh", "4e", 0.5, 0.2508, 0.4271]], "relaxed_in": "r²SCAN", "starting_structure": "a guess, made by putting other elements into another crystal's structure, and relaxing or resizing it with learned potentials"}, "ground_state": {"method": "r²SCAN", "program": "dft", "energy_above_hull_meV_per_atom": 40, "magnetic_order": "ferrimagnetic"}, "notes_on_the_results": {"notes": ["At Mn2, a coarser mesh of k-points changes the gradient by 6%.", "By Löwdin's projections, Mn1's d orbitals hold 5.51 electrons, and dxy + dx²−y² − (dxz + dyz)/2 − dz² is 0.00, with z along the axis of Vzz; Mn2's d orbitals hold 5.51 electrons, and dxy + dx²−y² − (dxz + dyz)/2 − dz² is 0.00, with z along the axis of Vzz; Mn3's d orbitals hold 5.50 electrons, and dxy + dx²−y² − (dxz + dyz)/2 − dz² is +0.03, with z along the axis of Vzz. These counts move charge from anions to cations, so they compare only between sites with like neighbours, and to about 0.03 electron. A positive imbalance makes Vzz more positive, but uneven p orbitals, which aren't counted, often outweigh it.", "At Rh1, Rh2 and Rh3, a coarser mesh of k-points may change the gradient by up to a quarter, or by 0.04 × 10²¹ V/m² where it is small."]}, "run_times": {"this_property": ["r²SCAN single point with electric field gradients, 2 runs (8 atoms, spin-polarised): 89 s (1,728 k-points) and 3.2 min (3,510 k-points) on 16 vCPUs (AMD EPYC).", "r²SCAN single point (8 atoms, 768 k-points, spin-polarised): 67 s on 16 vCPUs (AMD EPYC).", "Together these used 94 vCPU-minutes."]}}